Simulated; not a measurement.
{"material": "ErGa₃ on β-Ga₂O₃(001)", "family": "contacts to zinc oxide and gallium oxide", "design": {"semiconductor": "beta-Ga2O3", "face": "(001)", "contact": "ErGa3"}, "name": "ErGa₃ on β-Ga₂O₃(001)", "semiconductor": "beta-Ga2O3", "semiconductor_face": "(001)", "contact": "ErGa3", "contact_structure": "relaxed from COD 1525486", "contact_space_group": "Pm-3m", "spin": "none, so any magnetic order is left out", "terminating_element": null, "segregated_element": null, "method": "Periodic cells of alternating semiconductor and contact, each with two interfaces and its own orientation of the contact, which takes the strain. The learned potential PET-MAD chose each cell's endings and arrangement. The DFT code then relaxed all but the semiconductor's middle in r²SCAN (PAW, 480 eV). That build's own runs of the bulk crystals set its energies and levels against tables of the crystals' lattices, energies of formation and HSE06 band edges. A barrier joins r²SCAN's Fermi level to the bulk's HSE06 band edges through the electrostatic potential in that middle. It and the interface energy are means of the cell's two interfaces. The interface energy is against the bulk semiconductor and the strained contact, whose strain energy is the learned potential's, at the chemical potentials given, which are in the middle of any range that is left free, and against the pure element for any added atoms. That with no reservoir has each cell at the potentials that favour it least, of those that the two crystals allow. A relaxation has settled once its forces are under 0.12 eV/Å and the next step promises under 0.03 eV, or once they are under 0.35 eV/Å and two steps have gained under 0.03 eV.", "check_against_measurements": {"summary": "This method failed its comparison with measurements on such contacts. Against published electron barriers of 28 contacts on ZnO and β-Ga₂O₃, it was 0.57 eV off (root mean square), and 0.28 eV too low on average. The difference between two contacts was 0.75 eV off, which is worse than the 0.25 eV of predicting none, as it makes barriers vary with the metal far more than measured ones do. Compounds and interface energies are unchecked. That comparison came before the search was made to favour stoichiometric faces, and a rerun of most of its cases was still worse than predicting none. The calculated gaps of ZnO and β-Ga₂O₃ are only 2.50 and 4.19 eV, against a measured 3.35 (as quoted in Allen's thesis, University of Canterbury, 2008) and 4.88 (as quoted by Mock et al., Physical Review B 96, 245205, 2017), so hole barriers are probably too low. So these values are this method's, and aren't known to be a real contact's.", "properties": {}}, "notes": ["the 4f electrons of Er are held in the core, as for a trivalent atom", "every interface is clean and at 0 K; the search lets the outer 3 to 4 Å of each crystal mix, which for a reactive metal can take up most or all of the contact, as that may be only 11 Å thick", "the search is short and can miss the lowest arrangement, and the barriers have no image lowering or band bending", "the k-mesh is shifted to leave out the zone's centre, so states at a band's very edge aren't sampled; a negative barrier means that the Fermi level lies in the band, and its size is rough", "the learned potential was given Y in place of Er", "in choosing the cells, any more or less O than a stoichiometric face has was priced at whichever end of the semiconductor's range of chemical potentials favours it least"], "caution": "Some of these results are doubtful; see the notes after them.", "electron_barrier_eV": -0.04, "hole_barrier_eV": 4.23, "hse06_band_gap_eV": 4.19, "interface_energy_J_per_m2": -0.62, "interface_energy_with_no_reservoir_J_per_m2": 0.18, "values_are": "means over the cells", "cells_without_a_result": 0, "barrier_standard_error_eV": 0.14, "barrier_standard_error_is": "from the 0.27 eV by which such a contact's cells usually scatter", "chemical_potentials_against_the_elements_eV": {"Ga": -0.36, "O": -3.24, "Er": -1.08}, "cells": [{"contact_face": "(100)", "contact_strains_percent": [3.1, 2.2], "area_angstrom2": 74.5, "formula": "Er18Ga103O105", "electron_barrier_eV": -0.1, "hole_barrier_eV": 4.29, "interface_energy_J_per_m2": -0.55, "k_mesh": [4, 2, 1], "largest_force_eV_per_angstrom": 0.106, "relaxation_settled": true, "thickest_mixed_layer_angstrom": 0.9, "contact_atoms": 57, "contact_atoms_over_3.6_angstrom_from_the_semiconductors": 33, "structure_from_the_learned_potential": {"lattice_angstrom": [[-6.077, 0.0, 0.0], [0.0, -12.256, 0.0], [-3.002, 1.904, 39.393]], "species": ["Ga", "Ga", "Ga", "Ga", "Ga", "Ga", "Ga", "Ga", "Ga", "Ga", "Er", "Er", "Er", "Er", "Er", "Ga", "O", "O", "O", "O", "O", "O", "O", "O", "Ga", "Ga", "Ga", "O", "O", "Ga", "O", "O", "Ga", "Ga", "Ga", "Ga", "O", "O", "O", "O", "O", "O", "O", "O", "Ga", "Ga", "Ga", "Ga", "O", "O", "O", "O", "Ga", "Ga", "Ga", "Ga", "O", "O", "O", "O", "O", "O", "O", "O", "Ga", "Ga", "Ga", "Ga", "O", "O", "O", "O", "Ga", "Ga", "Ga", "Ga", "O", "O", "O", "O", "O", "O", "O", "O", "Ga", "Ga", "Ga", "Ga", "O", "O", "O", "O", "Ga", "Ga", "Ga", "Ga", "O", "O", "O", "O", "O", "O", "O", "O", "Ga", "Ga", "Ga", "Ga", "O", "O", "O", "O", "Ga", "Ga", "Ga", "Ga", "O", "O", "O", "O", "O", "O", "O", "O", "Ga", "Ga", "Ga", "Ga", "O", "O", "O", "O", "Ga", "Ga", "Ga", "Ga", "O", "O", "O", "O", "O", "O", "O", "O", "Ga", "Ga", "Ga", "Ga", "O", "O", "O", "O", "Ga", "Ga", "Ga", "Ga", "O", "O", "O", "O", "O", "O", "O", "O", "Ga", "Ga", "Ga", "Ga", "Ga", "O", "O", "O", "O", "Ga", "Ga", "Ga", "O", "O", "O", "O", "O", "O", "O", "O", "Ga", "Er", "Er", "Er", "Er", "Er", "O", "Ga", "Ga", "Ga", "Ga", "Ga", "Ga", "Ga", "Ga", "Ga", "Ga", "Ga", "Ga", "Ga", "Ga", "Ga", "Er", "Er", "Er", "Er", "Ga", "Ga", "Ga", "Ga", "Ga", "Ga", "Ga", "Ga", "Ga", "Ga", "Ga", "Ga", "Er", "Er", "Er", "Er"], "cartesian_positions_angstrom": [[-4.774, -12.359, -15.53], [-4.946, -9.257, -15.334], [-1.452, -9.372, -15.363], [-4.468, -2.968, -15.186], [-1.852, -2.987, -15.151], [-1.778, -6.323, -15.064], [-4.546, -6.286, -15.037], [-1.198, -0.47, -14.767], [-3.193, -10.987, -14.146], [-0.042, -4.015, -13.48], [-3.136, -8.277, -13.173], [-3.073, -4.571, -12.732], [-4.447, -1.136, -12.699], [-0.097, -6.867, -12.557], [-6.152, -10.374, -12.422], [-1.416, -1.09, -12.316], [-1.415, -8.597, -11.864], [-4.821, -8.569, -11.844], [-2.853, -2.347, -11.794], [-0.002, -2.174, -11.711], [-2.996, -5.975, -10.924], [-4.662, -12.038, -10.904], [-1.508, -12.073, -10.859], [-6.05, -6.106, -10.619], [-1.58, -8.929, -10.031], [-4.604, -8.935, -10.03], [-6.031, -2.89, -10.029], [-4.484, -3.858, -10.049], [-0.056, -9.987, -10.012], [-2.974, -2.832, -9.97], [-3.086, -9.934, -9.95], [-1.484, -3.866, -9.913], [-3.092, -11.82, -9.655], [-4.498, -5.749, -9.575], [-1.523, -5.746, -9.553], [-0.015, -11.904, -9.523], [-3.056, -1.39, -8.887], [-1.547, -7.581, -8.827], [-4.523, -7.582, -8.83], [-6.074, -1.481, -8.838], [-4.572, -11.643, -8.192], [-1.52, -11.648, -8.192], [-3.035, -5.52, -8.178], [-6.064, -5.52, -8.111], [-4.564, -1.258, -7.396], [-1.524, -1.248, -7.39], [-6.068, -7.371, -7.379], [-3.033, -7.414, -7.382], [-6.071, -9.321, -7.239], [-4.555, -3.193, -7.238], [-3.032, -9.34, -7.195], [-1.535, -3.18, -7.202], [-1.508, -10.321, -6.825], [-4.557, -10.316, -6.821], [-3.045, -4.189, -6.818], [-0.008, -4.174, -6.812], [-4.545, -7.049, -6.271], [-3.047, -0.909, -6.285], [-1.519, -7.047, -6.273], [-0.002, -0.909, -6.278], [-4.561, -10.77, -5.067], [-3.041, -4.641, -5.066], [-1.515, -10.77, -5.067], [-0.001, -4.627, -5.059], [-4.557, -7.505, -4.484], [-3.038, -1.377, -4.484], [-1.519, -7.505, -4.484], [0.0, -1.377, -4.484], [-4.557, -2.371, -4.196], [-3.038, -8.498, -4.196], [-1.519, -2.371, -4.196], [0.0, -8.498, -4.196], [-4.557, -4.28, -3.866], [-3.038, -10.408, -3.866], [-1.519, -4.28, -3.866], [0.0, -10.408, -3.866], [-4.557, -6.171, -3.178], [-3.038, -0.043, -3.178], [-1.519, -6.171, -3.178], [0.0, -0.043, -3.178], [-4.557, -10.242, -2.462], [-3.038, -4.115, -2.462], [-1.519, -10.242, -2.462], [0.0, -4.115, -2.462], [-4.557, -12.133, -1.775], [-3.038, -6.005, -1.775], [-1.519, -12.133, -1.775], [0.0, -6.005, -1.775], [-4.557, -1.787, -1.445], [-3.038, -7.915, -1.445], [-1.519, -1.787, -1.445], [0.0, -7.915, -1.445], [-4.557, -8.908, -1.156], [-3.038, -2.78, -1.156], [-1.519, -8.908, -1.156], [0.0, -2.78, -1.156], [-4.557, -5.652, -0.616], [-3.038, -11.78, -0.616], [-1.519, -5.652, -0.616], [0.0, -11.78, -0.616], [-4.557, -9.376, 0.616], [-3.038, -3.248, 0.616], [-1.519, -9.376, 0.616], [0.0, -3.248, 0.616], [-4.557, -6.119, 1.156], [-3.038, -12.247, 1.156], [-1.519, -6.119, 1.156], [0.0, -12.247, 1.156], [-4.557, -0.985, 1.445], [-3.038, -7.113, 1.445], [-1.519, -0.985, 1.445], [0.0, -7.113, 1.445], [-4.557, -2.894, 1.775], [-3.038, -9.022, 1.775], [-1.519, -2.894, 1.775], [0.0, -9.022, 1.775], [-4.557, -4.785, 2.462], [-3.038, -10.913, 2.462], [-1.519, -4.785, 2.462], [0.0, -10.913, 2.462], [-4.557, -8.857, 3.178], [-3.038, -2.729, 3.178], [-1.519, -8.857, 3.178], [0.0, -2.729, 3.178], [-4.557, -10.747, 3.866], [-3.038, -4.619, 3.866], [-1.519, -10.747, 3.866], [0.0, -4.619, 3.866], [-4.557, -0.401, 4.196], [-3.038, -6.529, 4.196], [-1.519, -0.401, 4.196], [0.0, -6.529, 4.196], [-4.557, -7.522, 4.484], [-3.038, -1.394, 4.484], [-1.519, -7.522, 4.484], [0.0, -1.394, 4.484], [-4.558, -4.247, 5.06], [-3.041, -10.392, 5.065], [-1.515, -4.249, 5.069], [-0.001, -10.414, 5.076], [-4.548, -7.986, 6.274], [-3.045, -1.85, 6.281], [-1.514, -7.989, 6.275], [-0.008, -1.837, 6.286], [-4.553, -4.715, 6.809], [-1.506, -4.708, 6.825], [-3.046, -10.826, 6.817], [-0.008, -10.855, 6.834], [-3.031, -5.688, 7.187], [-6.067, -5.703, 7.209], [-1.542, -11.829, 7.259], [-4.55, -11.824, 7.27], [-4.565, -1.506, 7.392], [-1.527, -1.512, 7.395], [-6.068, -7.636, 7.383], [-3.03, -7.613, 7.382], [-1.517, -3.377, 8.194], [-4.578, -3.379, 8.161], [-6.06, -9.513, 8.152], [-3.032, -9.506, 8.17], [-4.536, -7.431, 8.815], [-1.535, -7.431, 8.816], [-0.005, -1.26, 8.87], [-3.043, -1.399, 8.849], [-0.002, -3.128, 9.487], [-1.493, -9.263, 9.542], [-4.509, -9.247, 9.577], [-3.092, -3.225, 9.646], [-2.944, -12.223, 9.912], [-3.105, -5.11, 9.958], [-0.088, -5.083, 9.984], [-1.464, -11.146, 10.078], [-4.432, -11.15, 10.135], [-4.621, -6.126, 10.072], [-5.982, -12.15, 10.127], [-1.622, -6.155, 10.103], [-6.052, -8.863, 10.676], [-1.483, -2.968, 10.89], [-2.983, -8.975, 10.816], [-4.653, -2.963, 10.82], [-5.951, -0.643, 11.792], [-2.838, -0.514, 11.73], [-4.825, -6.433, 11.898], [-1.531, -6.368, 11.968], [-1.363, -1.627, 12.296], [-6.185, -4.561, 12.286], [-2.99, -10.496, 12.406], [-6.195, -8.054, 12.651], [-4.351, -1.818, 12.815], [-3.232, -6.052, 13.416], [-4.323, -4.046, 13.324], [-5.685, -10.785, 13.762], [-1.004, -2.132, 14.678], [-4.25, -8.652, 14.968], [0.063, -0.019, 15.896], [-1.718, -10.464, 15.277], [-1.447, -4.587, 15.322], [-4.749, -4.073, 15.271], [-5.698, -6.562, 15.406], [-3.636, -12.007, 14.907], [-1.84, -7.927, 15.316], [-3.26, -2.114, 15.872], [-3.209, -2.752, 18.28], [-6.206, -11.954, 18.368], [-3.112, -8.914, 17.552], [-6.295, -5.799, 17.884], [-6.303, -2.659, 17.495], [-3.181, -12.004, 17.8], [-6.126, -8.973, 17.499], [-3.247, -5.809, 17.431], [-1.62, -4.274, 19.778], [-4.754, -1.339, 19.882], [-1.768, -10.274, 19.732], [-4.558, -7.438, 19.638], [-1.611, -1.304, 19.905], [-4.603, -10.34, 19.83], [-1.698, -7.353, 19.624], [-4.823, -4.334, 19.696], [-3.135, -2.808, 22.904], [-6.265, -11.961, 21.794], [-3.188, -8.886, 22.041], [-6.224, -5.866, 22.402], [-6.184, -2.846, 22.036], [-3.23, -12.037, 21.969], [-6.222, -8.82, 21.822], [-3.201, -5.751, 21.82]]}, "structure_relaxed_in_r2scan": {"lattice_angstrom": [[-6.077, 0.0, 0.0], [0.0, -12.256, 0.0], [-2.872, 1.68, 39.145]], "species": ["Ga", "Ga", "Ga", "Ga", "Ga", "Ga", "Ga", "Ga", "Ga", "Ga", "Er", "Er", "Er", "Er", "Er", "Ga", "O", "O", "O", "O", "O", "O", "O", "O", "Ga", "Ga", "Ga", "O", "O", "Ga", "O", "O", "Ga", "Ga", "Ga", "Ga", "O", "O", "O", "O", "O", "O", "O", "O", "Ga", "Ga", "Ga", "Ga", "O", "O", "O", "O", "Ga", "Ga", "Ga", "Ga", "O", "O", "O", "O", "O", "O", "O", "O", "Ga", "Ga", "Ga", "Ga", "O", "O", "O", "O", "Ga", "Ga", "Ga", "Ga", "O", "O", "O", "O", "O", "O", "O", "O", "Ga", "Ga", "Ga", "Ga", "O", "O", "O", "O", "Ga", "Ga", "Ga", "Ga", "O", "O", "O", "O", "O", "O", "O", "O", "Ga", "Ga", "Ga", "Ga", "O", "O", "O", "O", "Ga", "Ga", "Ga", "Ga", "O", "O", "O", "O", "O", "O", "O", "O", "Ga", "Ga", "Ga", "Ga", "O", "O", "O", "O", "Ga", "Ga", "Ga", "Ga", "O", "O", "O", "O", "O", "O", "O", "O", "Ga", "Ga", "Ga", "Ga", "O", "O", "O", "O", "Ga", "Ga", "Ga", "Ga", "O", "O", "O", "O", "O", "O", "O", "O", "Ga", "Ga", "Ga", "Ga", "Ga", "O", "O", "O", "O", "Ga", "Ga", "Ga", "O", "O", "O", "O", "O", "O", "O", "O", "Ga", "Er", "Er", "Er", "Er", "Er", "O", "Ga", "Ga", "Ga", "Ga", "Ga", "Ga", "Ga", "Ga", "Ga", "Ga", "Ga", "Ga", "Ga", "Ga", "Ga", "Er", "Er", "Er", "Er", "Ga", "Ga", "Ga", "Ga", "Ga", "Ga", "Ga", "Ga", "Ga", "Ga", "Ga", "Ga", "Er", "Er", "Er", "Er"], "cartesian_positions_angstrom": [[-4.931, -12.169, -15.402], [-4.996, -9.151, -15.256], [-1.531, -9.324, -15.359], [-4.498, -2.822, -15.148], [-1.888, -2.82, -15.076], [-1.723, -6.213, -15.022], [-4.649, -6.143, -15.002], [-1.313, -0.29, -14.674], [-3.202, -10.932, -14.046], [-0.081, -3.982, -13.548], [-3.146, -8.164, -13.22], [-3.056, -4.539, -12.762], [-4.424, -1.086, -12.652], [-0.102, -6.795, -12.574], [-6.137, -10.227, -12.679], [-1.367, -1.059, -12.295], [-1.426, -8.515, -11.913], [-4.801, -8.49, -11.875], [-2.877, -2.372, -11.775], [0.052, -2.154, -11.676], [-2.991, -5.884, -10.884], [-4.594, -12.149, -10.785], [-1.53, -12.196, -10.718], [-6.046, -6.078, -10.614], [-1.555, -8.93, -10.108], [-4.594, -8.94, -10.095], [-6.029, -2.869, -10.02], [-4.492, -3.834, -9.891], [-0.04, -10.002, -10.08], [-2.979, -2.815, -9.976], [-3.068, -9.926, -9.92], [-1.478, -3.828, -9.798], [-3.075, -11.832, -9.625], [-4.488, -5.739, -9.598], [-1.514, -5.727, -9.569], [-0.004, -11.907, -9.553], [-3.047, -1.427, -8.792], [-1.537, -7.596, -8.842], [-4.525, -7.596, -8.839], [-6.066, -1.483, -8.771], [-4.569, -11.64, -8.149], [-1.506, -11.644, -8.139], [-3.031, -5.541, -8.138], [-6.07, -5.535, -8.081], [-4.561, -1.259, -7.396], [-1.52, -1.248, -7.395], [-6.067, -7.376, -7.409], [-3.031, -7.417, -7.414], [-6.068, -9.317, -7.19], [-4.557, -3.191, -7.111], [-3.03, -9.331, -7.127], [-1.531, -3.178, -7.086], [-1.505, -10.318, -6.824], [-4.555, -10.317, -6.824], [-3.042, -4.202, -6.814], [-0.008, -4.188, -6.805], [-4.545, -7.064, -6.262], [-3.043, -0.891, -6.25], [-1.518, -7.066, -6.264], [0.0, -0.893, -6.246], [-4.56, -10.749, -5.039], [-3.039, -4.644, -5.032], [-1.514, -10.748, -5.038], [-0.0, -4.636, -5.024], [-4.557, -7.505, -4.484], [-3.038, -1.377, -4.484], [-1.519, -7.505, -4.484], [0.0, -1.377, -4.484], [-4.557, -2.371, -4.196], [-3.038, -8.498, -4.196], [-1.519, -2.371, -4.196], [0.0, -8.498, -4.196], [-4.557, -4.28, -3.866], [-3.038, -10.408, -3.866], [-1.519, -4.28, -3.866], [0.0, -10.408, -3.866], [-4.557, -6.171, -3.178], [-3.038, -0.043, -3.178], [-1.519, -6.171, -3.178], [0.0, -0.043, -3.178], [-4.557, -10.242, -2.462], [-3.038, -4.115, -2.462], [-1.519, -10.242, -2.462], [0.0, -4.115, -2.462], [-4.557, -12.133, -1.775], [-3.038, -6.005, -1.775], [-1.519, -12.133, -1.775], [0.0, -6.005, -1.775], [-4.557, -1.787, -1.445], [-3.038, -7.915, -1.445], [-1.519, -1.787, -1.445], [0.0, -7.915, -1.445], [-4.557, -8.908, -1.156], [-3.038, -2.78, -1.156], [-1.519, -8.908, -1.156], [0.0, -2.78, -1.156], [-4.557, -5.652, -0.616], [-3.038, -11.78, -0.616], [-1.519, -5.652, -0.616], [0.0, -11.78, -0.616], [-4.557, -9.376, 0.616], [-3.038, -3.248, 0.616], [-1.519, -9.376, 0.616], [0.0, -3.248, 0.616], [-4.557, -6.119, 1.156], [-3.038, -12.247, 1.156], [-1.519, -6.119, 1.156], [0.0, -12.247, 1.156], [-4.557, -0.985, 1.445], [-3.038, -7.113, 1.445], [-1.519, -0.985, 1.445], [0.0, -7.113, 1.445], [-4.557, -2.894, 1.775], [-3.038, -9.022, 1.775], [-1.519, -2.894, 1.775], [0.0, -9.022, 1.775], [-4.557, -4.785, 2.462], [-3.038, -10.913, 2.462], [-1.519, -4.785, 2.462], [0.0, -10.913, 2.462], [-4.557, -8.857, 3.178], [-3.038, -2.729, 3.178], [-1.519, -8.857, 3.178], [0.0, -2.729, 3.178], [-4.557, -10.747, 3.866], [-3.038, -4.619, 3.866], [-1.519, -10.747, 3.866], [0.0, -4.619, 3.866], [-4.557, -0.401, 4.196], [-3.038, -6.529, 4.196], [-1.519, -0.401, 4.196], [0.0, -6.529, 4.196], [-4.557, -7.522, 4.484], [-3.038, -1.394, 4.484], [-1.519, -7.522, 4.484], [0.0, -1.394, 4.484], [-4.559, -4.266, 5.033], [-3.04, -10.384, 5.03], [-1.515, -4.267, 5.041], [0.0, -10.398, 5.034], [-4.547, -7.964, 6.26], [-3.038, -1.853, 6.263], [-1.515, -7.965, 6.261], [-0.005, -1.851, 6.258], [-4.552, -4.698, 6.816], [-1.508, -4.69, 6.83], [-3.044, -10.808, 6.815], [-0.005, -10.828, 6.823], [-3.029, -5.688, 7.122], [-6.069, -5.696, 7.17], [-1.534, -11.825, 7.12], [-4.553, -11.825, 7.134], [-4.559, -1.493, 7.4], [-1.52, -1.488, 7.408], [-6.068, -7.636, 7.403], [-3.031, -7.612, 7.406], [-1.512, -3.356, 8.16], [-4.571, -3.358, 8.125], [-6.066, -9.478, 8.105], [-3.03, -9.479, 8.134], [-4.533, -7.416, 8.821], [-1.541, -7.424, 8.821], [0.004, -1.26, 8.803], [-3.023, -1.334, 8.837], [0.016, -3.094, 9.503], [-1.501, -9.287, 9.571], [-4.511, -9.26, 9.607], [-3.052, -3.172, 9.649], [-2.969, -12.174, 9.998], [-3.094, -5.074, 9.881], [-0.078, -5.024, 9.978], [-1.438, -11.182, 9.877], [-4.49, -11.163, 9.92], [-4.616, -6.069, 10.061], [-5.994, -12.168, 10.114], [-1.604, -6.101, 10.078], [-6.059, -8.876, 10.657], [-1.47, -2.91, 10.844], [-2.994, -9.093, 10.824], [-4.6, -2.886, 10.758], [-5.907, -0.653, 11.756], [-2.861, -0.342, 11.799], [-4.841, -6.417, 11.85], [-1.544, -6.348, 11.915], [-1.365, -1.542, 12.321], [-6.244, -4.532, 12.335], [-2.995, -10.354, 12.684], [-6.204, -7.993, 12.588], [-4.317, -1.86, 12.779], [-3.258, -6.104, 13.34], [-4.34, -4.093, 13.214], [-6.021, -10.576, 13.988], [-0.844, -2.236, 14.559], [-4.47, -8.466, 15.052], [-0.264, -0.094, 15.881], [-2.079, -10.575, 15.633], [-1.671, -4.482, 15.109], [-4.46, -4.138, 15.237], [-5.981, -6.368, 15.435], [-3.99, -11.976, 14.962], [-1.908, -8.163, 14.978], [-3.181, -2.013, 15.726], [-3.119, -3.023, 18.043], [-6.147, -12.183, 18.351], [-3.211, -9.078, 17.52], [-6.181, -6.043, 17.991], [-6.227, -2.877, 17.369], [-3.123, -12.183, 17.84], [-6.217, -9.069, 17.481], [-3.129, -6.051, 17.211], [-1.514, -4.455, 19.619], [-4.622, -1.556, 19.8], [-1.677, -10.451, 19.739], [-4.591, -7.442, 19.569], [-1.593, -1.566, 19.817], [-4.586, -10.398, 19.719], [-1.827, -7.546, 19.534], [-4.705, -4.453, 19.593], [-3.045, -2.815, 22.675], [-6.195, -12.093, 21.606], [-3.169, -8.971, 21.845], [-6.159, -5.957, 22.372], [-6.084, -2.972, 21.904], [-3.151, -12.114, 21.811], [-6.209, -8.906, 21.69], [-3.125, -5.794, 21.689]]}}, {"contact_face": "(110)", "contact_strains_percent": [5.3, -5.6], "area_angstrom2": 74.5, "formula": "Er18Ga102O104", "electron_barrier_eV": 0.02, "hole_barrier_eV": 4.17, "interface_energy_J_per_m2": -0.81, "rough_electron_barriers_at_the_semiconductors_upper_and_lower_faces_from_the_field_in_its_middle_eV": [-0.2, 0.24], "k_mesh": [4, 4, 1], "largest_force_eV_per_angstrom": 0.083, "relaxation_settled": true, "thickest_mixed_layer_angstrom": 0.0, "contact_atoms": 56, "contact_atoms_over_3.6_angstrom_from_the_semiconductors": 40, "structure_from_the_learned_potential": {"lattice_angstrom": [[4.557, 6.128, 0.0], [-7.596, 6.128, 0.0], [4.886, -1.577, 39.203]], "species": ["Ga", "Ga", "Ga", "Er", "Er", "Er", "Ga", "Ga", "Ga", "Ga", "Ga", "Ga", "Ga", "Ga", "Er", "Er", "Er", "Er", "O", "O", "O", "O", "O", "O", "O", "O", "Ga", "Ga", "O", "Ga", "Ga", "O", "O", "O", "Ga", "Ga", "Ga", "Ga", "O", "O", "O", "O", "O", "O", "O", "O", "Ga", "Ga", "Ga", "Ga", "O", "O", "O", "O", "Ga", "Ga", "Ga", "Ga", "O", "O", "O", "O", "O", "O", "O", "O", "Ga", "Ga", "Ga", "Ga", "O", "O", "O", "O", "Ga", "Ga", "Ga", "Ga", "O", "O", "O", "O", "O", "O", "O", "O", "Ga", "Ga", "Ga", "Ga", "O", "O", "O", "O", "Ga", "Ga", "Ga", "Ga", "O", "O", "O", "O", "O", "O", "O", "O", "Ga", "Ga", "Ga", "Ga", "O", "O", "O", "O", "Ga", "Ga", "Ga", "Ga", "O", "O", "O", "O", "O", "O", "O", "O", "Ga", "Ga", "Ga", "Ga", "O", "O", "O", "O", "Ga", "Ga", "Ga", "Ga", "O", "O", "O", "O", "O", "O", "O", "O", "Ga", "Ga", "Ga", "Ga", "O", "O", "O", "O", "Ga", "Ga", "Ga", "Ga", "O", "O", "O", "O", "O", "O", "O", "O", "Ga", "Ga", "Ga", "Ga", "O", "O", "O", "O", "Ga", "Ga", "Ga", "Ga", "O", "O", "O", "O", "O", "O", "O", "O", "Er", "Er", "Er", "Er", "Er", "Ga", "Ga", "Ga", "Ga", "Ga", "Ga", "Ga", "Ga", "Ga", "Er", "Ga", "Er", "Ga", "Er", "Ga", "Ga", "Ga", "Ga", "Ga", "Ga", "Ga", "Ga", "Ga", "Ga", "Er", "Er", "Er", "Ga", "Ga", "Ga", "Ga", "Ga", "Ga"], "cartesian_positions_angstrom": [[0.348, 5.604, -16.159], [-3.747, 5.682, -16.112], [-3.122, 11.766, -15.989], [0.634, 8.698, -16.107], [0.237, 2.504, -15.994], [-3.351, 8.683, -15.991], [-1.772, 4.358, -15.145], [2.41, 4.458, -14.899], [-1.224, 10.45, -14.746], [-1.495, 6.798, -14.718], [-5.54, 6.796, -14.586], [2.173, 6.85, -14.446], [-1.226, 2.599, -13.446], [-4.977, 8.756, -13.188], [0.259, 5.16, -12.682], [-3.459, 5.243, -12.676], [-1.507, 8.463, -12.369], [-3.052, 12.006, -12.292], [-1.573, 3.943, -11.962], [1.625, 3.679, -11.907], [-3.028, 9.875, -11.789], [-4.529, 3.679, -11.749], [-0.031, 6.337, -10.885], [-3.027, 6.339, -10.858], [-6.151, 6.234, -10.732], [3.118, 6.208, -10.721], [-1.524, 3.32, -10.189], [1.528, 3.275, -10.111], [-1.533, 8.444, -9.991], [-3.097, 9.484, -9.978], [0.06, 9.412, -9.942], [-0.019, 2.328, -9.967], [1.569, 8.412, -9.872], [-4.563, 8.427, -9.828], [1.55, 6.514, -9.631], [-4.592, 6.536, -9.611], [-1.53, 6.51, -9.561], [-0.006, 0.472, -9.397], [1.498, 4.684, -8.908], [-1.532, 4.67, -8.919], [-4.548, 4.714, -8.831], [-3.035, 10.815, -8.754], [-0.008, 6.734, -8.194], [-3.026, 6.736, -8.169], [-6.078, 6.749, -8.111], [3.031, 6.735, -8.104], [0.003, 4.852, -7.444], [-3.038, 4.874, -7.398], [3.038, 4.869, -7.367], [-1.519, 10.994, -7.361], [-1.508, 9.052, -7.206], [-0.002, 2.935, -7.194], [-3.06, 2.946, -7.169], [-4.552, 9.076, -7.139], [-0.001, 8.041, -6.818], [-3.035, 8.063, -6.819], [-1.533, 1.97, -6.805], [-6.074, 8.092, -6.792], [-3.034, 11.358, -6.25], [-4.553, 5.226, -6.266], [1.502, 5.204, -6.285], [-1.51, 5.197, -6.293], [-0.002, 7.604, -5.055], [-1.522, 1.494, -5.052], [-3.034, 7.611, -5.057], [-6.078, 7.615, -5.043], [-3.038, 10.878, -4.484], [-4.557, 4.751, -4.484], [1.519, 4.751, -4.484], [-1.519, 4.751, -4.484], [0.0, 3.757, -4.196], [-4.557, 9.885, -4.196], [-3.038, 3.757, -4.196], [-1.519, 9.885, -4.196], [0.0, 1.848, -3.866], [-4.557, 7.976, -3.866], [1.519, 7.976, -3.866], [-1.519, 7.976, -3.866], [-3.038, 12.213, -3.178], [-4.557, 6.085, -3.178], [1.519, 6.085, -3.178], [-1.519, 6.085, -3.178], [0.0, 8.141, -2.462], [-1.519, 2.013, -2.462], [-3.038, 8.141, -2.462], [-6.076, 8.141, -2.462], [0.0, 6.251, -1.775], [3.038, 6.251, -1.775], [-3.038, 6.251, -1.775], [-6.076, 6.251, -1.775], [0.0, 4.341, -1.445], [3.038, 4.341, -1.445], [-3.038, 4.341, -1.445], [-1.519, 10.469, -1.445], [0.0, 9.476, -1.156], [-1.519, 3.348, -1.156], [-3.038, 9.476, -1.156], [1.519, 3.348, -1.156], [0.0, 0.476, -0.616], [-4.557, 6.604, -0.616], [1.519, 6.604, -0.616], [-1.519, 6.604, -0.616], [0.0, 9.008, 0.616], [-1.519, 2.88, 0.616], [-3.038, 9.008, 0.616], [1.519, 2.88, 0.616], [0.0, 0.008, 1.156], [-4.557, 6.136, 1.156], [1.519, 6.136, 1.156], [-1.519, 6.136, 1.156], [0.0, 5.143, 1.445], [3.038, 5.143, 1.445], [-3.038, 5.143, 1.445], [-6.076, 5.143, 1.445], [0.0, 3.233, 1.775], [-4.557, 9.361, 1.775], [-3.038, 3.233, 1.775], [-1.519, 9.361, 1.775], [0.0, 1.343, 2.462], [-4.557, 7.471, 2.462], [1.519, 7.471, 2.462], [-1.519, 7.471, 2.462], [0.0, 9.527, 3.178], [-1.519, 3.399, 3.178], [-3.038, 9.527, 3.178], [1.519, 3.399, 3.178], [0.0, 7.636, 3.866], [-1.519, 1.509, 3.866], [-3.038, 7.636, 3.866], [-6.076, 7.636, 3.866], [0.0, 5.727, 4.196], [3.038, 5.727, 4.196], [-3.038, 5.727, 4.196], [-6.076, 5.727, 4.196], [-4.557, 4.734, 4.484], [-1.519, 4.734, 4.484], [-3.038, 10.861, 4.484], [1.519, 4.734, 4.484], [0.001, 1.864, 5.046], [-4.556, 7.999, 5.04], [1.517, 8.016, 5.056], [-1.516, 8.007, 5.076], [-4.545, 4.308, 6.322], [-1.533, 4.294, 6.285], [-3.024, 10.395, 6.285], [1.499, 4.248, 6.244], [0.002, 1.375, 6.788], [1.519, 7.558, 6.809], [-4.558, 7.492, 6.769], [-1.499, 7.572, 6.842], [3.026, 6.534, 7.146], [-6.073, 6.527, 7.172], [-3.02, 6.582, 7.22], [0.009, 6.566, 7.204], [-0.005, 4.625, 7.378], [3.016, 4.615, 7.334], [-3.017, 4.661, 7.448], [-1.515, 10.753, 7.445], [-0.006, 2.728, 8.082], [-4.574, 8.855, 8.063], [-3.016, 2.754, 8.18], [-1.482, 8.885, 8.254], [1.533, 4.752, 8.744], [-1.514, 4.826, 8.876], [-2.956, 10.892, 8.884], [-4.478, 4.826, 8.988], [-1.465, 2.837, 9.458], [1.498, 2.89, 9.509], [0.122, 9.143, 9.664], [-3.148, 9.041, 9.392], [3.131, 7.064, 9.859], [-6.067, 7.137, 9.902], [-2.974, 7.252, 9.972], [0.1, 7.182, 9.942], [1.603, 6.087, 9.958], [-1.476, 6.21, 10.086], [-4.505, 6.252, 10.188], [-2.968, 12.215, 10.203], [0.019, 3.272, 10.636], [-4.565, 9.36, 10.646], [-2.789, 3.039, 10.928], [-0.94, 9.193, 11.273], [1.38, 5.708, 11.758], [-2.993, 11.434, 11.857], [-4.47, 5.882, 11.978], [-1.419, 5.973, 11.96], [0.435, 7.64, 12.303], [-1.123, 3.772, 12.326], [2.761, 4.308, 12.478], [-1.28, 10.615, 12.855], [-3.021, 6.629, 13.374], [1.064, 2.316, 14.028], [-1.265, 1.221, 14.029], [-3.305, 3.534, 14.57], [-0.989, 8.362, 14.962], [-4.156, 8.971, 15.087], [-0.763, 5.79, 15.519], [-4.608, 5.57, 15.641], [3.537, 5.429, 15.62], [-0.826, 3.211, 15.63], [1.517, 7.519, 16.829], [-1.931, 10.213, 16.719], [1.082, 1.25, 16.89], [1.218, 4.488, 16.656], [-2.65, 7.358, 17.261], [-2.646, 4.418, 17.043], [-0.389, 8.527, 18.826], [-0.847, 2.751, 18.456], [-4.361, 9.527, 17.772], [-0.53, 5.723, 18.442], [3.438, 5.992, 18.523], [-4.756, 5.52, 18.369], [-2.489, 7.243, 20.206], [1.628, 7.216, 20.061], [1.073, 1.048, 20.002], [-2.784, 4.212, 20.062], [1.356, 4.082, 19.959], [-2.312, 10.286, 19.951], [-0.52, 5.79, 21.388], [3.426, 5.602, 21.591], [-4.72, 5.398, 21.882], [-0.899, 2.669, 21.63], [-4.386, 8.524, 21.44], [-0.392, 8.682, 21.588]]}, "structure_relaxed_in_r2scan": {"lattice_angstrom": [[4.557, 6.128, 0.0], [-7.596, 6.128, 0.0], [4.916, -1.594, 38.992]], "species": ["Ga", "Ga", "Ga", "Er", "Er", "Er", "Ga", "Ga", "Ga", "Ga", "Ga", "Ga", "Ga", "Ga", "Er", "Er", "Er", "Er", "O", "O", "O", "O", "O", "O", "O", "O", "Ga", "Ga", "O", "Ga", "Ga", "O", "O", "O", "Ga", "Ga", "Ga", "Ga", "O", "O", "O", "O", "O", "O", "O", "O", "Ga", "Ga", "Ga", "Ga", "O", "O", "O", "O", "Ga", "Ga", "Ga", "Ga", "O", "O", "O", "O", "O", "O", "O", "O", "Ga", "Ga", "Ga", "Ga", "O", "O", "O", "O", "Ga", "Ga", "Ga", "Ga", "O", "O", "O", "O", "O", "O", "O", "O", "Ga", "Ga", "Ga", "Ga", "O", "O", "O", "O", "Ga", "Ga", "Ga", "Ga", "O", "O", "O", "O", "O", "O", "O", "O", "Ga", "Ga", "Ga", "Ga", "O", "O", "O", "O", "Ga", "Ga", "Ga", "Ga", "O", "O", "O", "O", "O", "O", "O", "O", "Ga", "Ga", "Ga", "Ga", "O", "O", "O", "O", "Ga", "Ga", "Ga", "Ga", "O", "O", "O", "O", "O", "O", "O", "O", "Ga", "Ga", "Ga", "Ga", "O", "O", "O", "O", "Ga", "Ga", "Ga", "Ga", "O", "O", "O", "O", "O", "O", "O", "O", "Ga", "Ga", "Ga", "Ga", "O", "O", "O", "O", "Ga", "Ga", "Ga", "Ga", "O", "O", "O", "O", "O", "O", "O", "O", "Er", "Er", "Er", "Er", "Er", "Ga", "Ga", "Ga", "Ga", "Ga", "Ga", "Ga", "Ga", "Ga", "Er", "Ga", "Er", "Ga", "Er", "Ga", "Ga", "Ga", "Ga", "Ga", "Ga", "Ga", "Ga", "Ga", "Ga", "Er", "Er", "Er", "Ga", "Ga", "Ga", "Ga", "Ga", "Ga"], "cartesian_positions_angstrom": [[0.338, 5.641, -16.142], [-3.75, 5.718, -16.052], [-3.151, 11.821, -15.957], [0.643, 8.732, -16.038], [0.241, 2.568, -15.956], [-3.362, 8.723, -15.946], [-1.753, 4.402, -15.081], [2.405, 4.487, -14.849], [-1.194, 10.495, -14.684], [-1.489, 6.831, -14.633], [-5.605, 6.834, -14.547], [2.112, 6.866, -14.409], [-1.243, 2.601, -13.42], [-4.926, 8.803, -13.193], [0.241, 5.159, -12.705], [-3.423, 5.262, -12.695], [-1.496, 8.643, -12.459], [-3.062, 12.022, -12.328], [-1.574, 3.965, -11.923], [1.578, 3.679, -11.892], [-3.014, 9.958, -11.74], [-4.48, 3.719, -11.722], [0.006, 6.237, -10.825], [-3.061, 6.274, -10.807], [-6.186, 6.264, -10.715], [3.144, 6.221, -10.699], [-1.53, 3.316, -10.189], [1.527, 3.276, -10.121], [-1.523, 8.419, -10.034], [-3.083, 9.467, -9.979], [0.062, 9.403, -9.956], [-0.023, 2.356, -9.856], [1.57, 8.403, -9.818], [-4.562, 8.427, -9.792], [1.558, 6.495, -9.673], [-4.604, 6.524, -9.655], [-1.528, 6.488, -9.608], [-0.006, 0.474, -9.413], [1.527, 4.673, -8.864], [-1.539, 4.66, -8.875], [-4.567, 4.695, -8.805], [-3.029, 10.792, -8.73], [-0.018, 6.724, -8.164], [-3.02, 6.731, -8.145], [-6.085, 6.74, -8.084], [3.05, 6.728, -8.073], [0.002, 4.862, -7.455], [-3.035, 4.88, -7.418], [3.035, 4.868, -7.387], [-1.518, 10.997, -7.376], [-1.509, 9.051, -7.158], [0.0, 2.954, -7.107], [-3.058, 2.952, -7.105], [-4.55, 9.077, -7.076], [0.001, 8.034, -6.826], [-3.034, 8.054, -6.826], [-1.528, 1.968, -6.81], [-6.074, 8.088, -6.798], [-3.034, 11.35, -6.233], [-4.552, 5.224, -6.25], [1.506, 5.21, -6.263], [-1.513, 5.201, -6.27], [-0.002, 7.62, -5.034], [-1.522, 1.506, -5.028], [-3.034, 7.625, -5.034], [-6.077, 7.625, -5.021], [-3.038, 10.878, -4.484], [-4.557, 4.751, -4.484], [1.519, 4.751, -4.484], [-1.519, 4.751, -4.484], [0.0, 3.757, -4.196], [-4.557, 9.885, -4.196], [-3.038, 3.757, -4.196], [-1.519, 9.885, -4.196], [0.0, 1.848, -3.866], [-4.557, 7.976, -3.866], [1.519, 7.976, -3.866], [-1.519, 7.976, -3.866], [-3.038, 12.213, -3.178], [-4.557, 6.085, -3.178], [1.519, 6.085, -3.178], [-1.519, 6.085, -3.178], [0.0, 8.141, -2.462], [-1.519, 2.013, -2.462], [-3.038, 8.141, -2.462], [-6.076, 8.141, -2.462], [0.0, 6.251, -1.775], [3.038, 6.251, -1.775], [-3.038, 6.251, -1.775], [-6.076, 6.251, -1.775], [0.0, 4.341, -1.445], [3.038, 4.341, -1.445], [-3.038, 4.341, -1.445], [-1.519, 10.469, -1.445], [0.0, 9.476, -1.156], [-1.519, 3.348, -1.156], [-3.038, 9.476, -1.156], [1.519, 3.348, -1.156], [0.0, 0.476, -0.616], [-4.557, 6.604, -0.616], [1.519, 6.604, -0.616], [-1.519, 6.604, -0.616], [0.0, 9.008, 0.616], [-1.519, 2.88, 0.616], [-3.038, 9.008, 0.616], [1.519, 2.88, 0.616], [0.0, 0.008, 1.156], [-4.557, 6.136, 1.156], [1.519, 6.136, 1.156], [-1.519, 6.136, 1.156], [0.0, 5.143, 1.445], [3.038, 5.143, 1.445], [-3.038, 5.143, 1.445], [-6.076, 5.143, 1.445], [0.0, 3.233, 1.775], [-4.557, 9.361, 1.775], [-3.038, 3.233, 1.775], [-1.519, 9.361, 1.775], [0.0, 1.343, 2.462], [-4.557, 7.471, 2.462], [1.519, 7.471, 2.462], [-1.519, 7.471, 2.462], [0.0, 9.527, 3.178], [-1.519, 3.399, 3.178], [-3.038, 9.527, 3.178], [1.519, 3.399, 3.178], [0.0, 7.636, 3.866], [-1.519, 1.509, 3.866], [-3.038, 7.636, 3.866], [-6.076, 7.636, 3.866], [0.0, 5.727, 4.196], [3.038, 5.727, 4.196], [-3.038, 5.727, 4.196], [-6.076, 5.727, 4.196], [-4.557, 4.734, 4.484], [-1.519, 4.734, 4.484], [-3.038, 10.861, 4.484], [1.519, 4.734, 4.484], [0.001, 1.853, 5.026], [-4.559, 7.986, 5.023], [1.517, 8.008, 5.032], [-1.518, 7.998, 5.053], [-4.549, 4.314, 6.31], [-1.532, 4.298, 6.267], [-3.028, 10.405, 6.269], [1.498, 4.259, 6.233], [-0.001, 1.385, 6.798], [1.514, 7.579, 6.815], [-4.565, 7.512, 6.787], [-1.51, 7.595, 6.855], [3.019, 6.54, 7.082], [-6.076, 6.528, 7.128], [-3.026, 6.579, 7.152], [0.003, 6.579, 7.145], [-0.011, 4.635, 7.395], [3.015, 4.626, 7.356], [-3.02, 4.667, 7.463], [-1.516, 10.754, 7.471], [-0.013, 2.741, 8.069], [-4.581, 8.875, 8.058], [-3.01, 2.773, 8.161], [-1.51, 8.905, 8.235], [1.515, 4.784, 8.727], [-1.521, 4.864, 8.838], [-2.986, 10.915, 8.853], [-4.497, 4.841, 8.995], [-1.475, 2.843, 9.475], [1.475, 2.916, 9.56], [0.148, 9.182, 9.749], [-3.179, 9.068, 9.417], [3.128, 7.061, 9.81], [-6.07, 7.152, 9.9], [-3.007, 7.266, 9.928], [0.079, 7.213, 9.932], [1.58, 6.117, 9.962], [-1.499, 6.238, 10.088], [-4.517, 6.259, 10.258], [-2.972, 12.228, 10.214], [-0.025, 3.296, 10.622], [-4.598, 9.429, 10.646], [-2.785, 3.056, 10.894], [-0.924, 9.196, 11.324], [1.362, 5.726, 11.736], [-2.954, 11.374, 11.812], [-4.474, 5.879, 12.03], [-1.456, 5.978, 11.929], [0.382, 7.616, 12.322], [-1.108, 3.814, 12.367], [2.761, 4.381, 12.506], [-1.287, 10.625, 12.908], [-3.005, 6.528, 13.481], [1.052, 2.467, 13.984], [-1.226, 1.208, 14.013], [-3.28, 3.448, 14.502], [-0.934, 8.303, 15.03], [-4.079, 8.947, 15.029], [-0.676, 5.642, 15.274], [-4.597, 5.423, 15.621], [3.506, 5.358, 15.507], [-0.846, 3.076, 15.719], [1.562, 7.356, 16.797], [-2.008, 10.22, 16.749], [1.134, 1.154, 16.748], [1.243, 4.383, 16.573], [-2.598, 7.253, 17.147], [-2.687, 4.346, 16.986], [-0.355, 8.652, 18.524], [-0.793, 2.581, 18.438], [-4.388, 9.297, 17.816], [-0.531, 5.68, 18.357], [3.509, 5.848, 18.378], [-4.718, 5.659, 18.457], [-2.496, 7.188, 20.032], [1.599, 7.179, 19.923], [1.025, 1.041, 19.892], [-2.738, 4.127, 19.93], [1.36, 4.107, 19.872], [-2.288, 10.224, 19.881], [-0.533, 5.751, 21.294], [3.486, 5.724, 21.383], [-4.656, 5.541, 21.562], [-0.879, 2.66, 21.526], [-4.383, 8.525, 21.304], [-0.347, 8.677, 21.436]]}}, {"contact_face": "(110)", "contact_strains_percent": [5.3, -5.6], "area_angstrom2": 74.5, "formula": "Er19Ga103O104", "electron_barrier_eV": 0.02, "hole_barrier_eV": 4.16, "interface_energy_J_per_m2": -0.7, "rough_electron_barriers_at_the_semiconductors_upper_and_lower_faces_from_the_field_in_its_middle_eV": [0.17, -0.12], "k_mesh": [4, 4, 1], "largest_force_eV_per_angstrom": 0.26, "relaxation_settled": true, "thickest_mixed_layer_angstrom": 0.5, "contact_atoms": 58, "contact_atoms_over_3.6_angstrom_from_the_semiconductors": 38, "structure_from_the_learned_potential": {"lattice_angstrom": [[4.557, 6.128, 0.0], [-7.596, 6.128, 0.0], [2.716, -0.195, 40.272]], "species": ["Ga", "Ga", "Er", "Er", "Ga", "Er", "Ga", "Ga", "Ga", "Ga", "Ga", "Ga", "Ga", "Ga", "Ga", "Er", "Er", "Er", "Er", "Er", "O", "O", "O", "O", "O", "O", "O", "O", "Ga", "Ga", "Ga", "Ga", "O", "O", "O", "O", "Ga", "Ga", "Ga", "Ga", "O", "O", "O", "O", "O", "O", "O", "O", "Ga", "Ga", "Ga", "Ga", "O", "O", "O", "O", "Ga", "Ga", "Ga", "Ga", "O", "O", "O", "O", "O", "O", "O", "O", "Ga", "Ga", "Ga", "Ga", "O", "O", "O", "O", "Ga", "Ga", "Ga", "Ga", "O", "O", "O", "O", "O", "O", "O", "O", "Ga", "Ga", "Ga", "Ga", "O", "O", "O", "O", "Ga", "Ga", "Ga", "Ga", "O", "O", "O", "O", "O", "O", "O", "O", "Ga", "Ga", "Ga", "Ga", "O", "O", "O", "O", "Ga", "Ga", "Ga", "Ga", "O", "O", "O", "O", "O", "O", "O", "O", "Ga", "Ga", "Ga", "Ga", "O", "O", "O", "O", "Ga", "Ga", "Ga", "Ga", "O", "O", "O", "O", "O", "O", "O", "O", "Ga", "Ga", "Ga", "Ga", "O", "O", "O", "O", "Ga", "Ga", "Ga", "Ga", "O", "O", "O", "O", "O", "O", "O", "O", "Ga", "Ga", "Ga", "Ga", "O", "O", "O", "O", "Ga", "Ga", "Ga", "Ga", "O", "O", "O", "O", "O", "O", "O", "Er", "O", "Er", "Er", "Er", "Ga", "Er", "Ga", "Ga", "Ga", "Ga", "Ga", "Ga", "Ga", "Ga", "Er", "Er", "Ga", "Ga", "Ga", "Er", "Ga", "Ga", "Ga", "Ga", "Ga", "Ga", "Ga", "Ga", "Ga", "Er", "Er", "Er", "Ga", "Ga", "Ga", "Ga", "Ga", "Ga"], "cartesian_positions_angstrom": [[-3.816, 8.696, -17.28], [2.544, 6.614, -17.135], [-0.963, 9.801, -17.184], [-0.241, 5.645, -17.237], [-3.284, 5.504, -17.081], [-6.803, 7.929, -17.237], [-2.298, 7.281, -15.597], [-3.094, 11.624, -15.4], [2.184, 4.254, -15.947], [0.823, 8.204, -15.335], [-5.074, 5.752, -14.976], [-1.262, 1.683, -14.884], [-4.561, 8.204, -14.661], [-0.45, 6.307, -14.165], [-0.084, 3.872, -14.859], [2.794, 4.673, -12.89], [-1.591, 9.382, -13.491], [-2.864, 5.056, -12.737], [0.326, 1.628, -12.284], [1.332, 7.703, -12.176], [3.098, 6.502, -11.652], [1.404, 3.512, -11.799], [-1.664, 3.358, -11.967], [-3.021, 9.964, -11.973], [0.086, 9.678, -12.001], [-2.999, 6.106, -10.852], [-6.151, 6.425, -10.795], [0.143, 6.377, -10.701], [-3.045, 9.471, -10.21], [1.545, 3.293, -9.997], [-1.528, 3.378, -10.128], [-0.069, 9.498, -10.132], [-0.042, 2.28, -9.946], [-1.551, 8.457, -9.954], [1.493, 8.469, -9.912], [-4.509, 8.446, -9.837], [-1.505, 6.548, -9.666], [-4.533, 6.536, -9.728], [0.131, 0.425, -9.397], [1.376, 6.602, -9.288], [-1.457, 4.71, -8.889], [-3.104, 10.828, -8.933], [1.557, 4.694, -8.833], [-4.606, 4.729, -8.914], [3.028, 6.761, -8.235], [-3.024, 6.715, -8.208], [-6.076, 6.739, -8.081], [-0.036, 6.751, -8.024], [-3.03, 4.894, -7.442], [3.044, 4.811, -7.406], [-0.014, 4.853, -7.359], [-6.063, 4.867, -7.385], [0.012, 2.922, -7.213], [-3.04, 2.952, -7.229], [-1.54, 9.088, -7.195], [-4.553, 9.044, -7.155], [-3.032, 8.032, -6.851], [-1.526, 1.972, -6.824], [-6.069, 8.077, -6.767], [-0.016, 8.148, -6.768], [-3.051, 11.338, -6.295], [-4.539, 5.188, -6.288], [1.532, 5.201, -6.282], [-1.53, 5.179, -6.279], [0.001, 7.622, -5.045], [-1.521, 1.491, -5.079], [-3.035, 7.612, -5.073], [-6.081, 7.594, -5.032], [-3.038, 10.878, -4.484], [-4.557, 4.751, -4.484], [1.519, 4.751, -4.484], [-1.519, 4.751, -4.484], [0.0, 3.757, -4.196], [-4.557, 9.885, -4.196], [-3.038, 3.757, -4.196], [-1.519, 9.885, -4.196], [0.0, 1.848, -3.866], [-4.557, 7.976, -3.866], [1.519, 7.976, -3.866], [-1.519, 7.976, -3.866], [-3.038, 12.213, -3.178], [-4.557, 6.085, -3.178], [1.519, 6.085, -3.178], [-1.519, 6.085, -3.178], [0.0, 8.141, -2.462], [-1.519, 2.013, -2.462], [-3.038, 8.141, -2.462], [-6.076, 8.141, -2.462], [0.0, 6.251, -1.775], [3.038, 6.251, -1.775], [-3.038, 6.251, -1.775], [-6.076, 6.251, -1.775], [0.0, 4.341, -1.445], [3.038, 4.341, -1.445], [-3.038, 4.341, -1.445], [-1.519, 10.469, -1.445], [0.0, 9.476, -1.156], [-1.519, 3.348, -1.156], [-3.038, 9.476, -1.156], [1.519, 3.348, -1.156], [0.0, 0.476, -0.616], [-4.557, 6.604, -0.616], [1.519, 6.604, -0.616], [-1.519, 6.604, -0.616], [0.0, 9.008, 0.616], [-1.519, 2.88, 0.616], [-3.038, 9.008, 0.616], [1.519, 2.88, 0.616], [0.0, 0.008, 1.156], [-4.557, 6.136, 1.156], [1.519, 6.136, 1.156], [-1.519, 6.136, 1.156], [0.0, 5.143, 1.445], [3.038, 5.143, 1.445], [-3.038, 5.143, 1.445], [-6.076, 5.143, 1.445], [0.0, 3.233, 1.775], [-4.557, 9.361, 1.775], [-3.038, 3.233, 1.775], [-1.519, 9.361, 1.775], [0.0, 1.343, 2.462], [-4.557, 7.471, 2.462], [1.519, 7.471, 2.462], [-1.519, 7.471, 2.462], [0.0, 9.527, 3.178], [-1.519, 3.399, 3.178], [-3.038, 9.527, 3.178], [1.519, 3.399, 3.178], [0.0, 7.636, 3.866], [-1.519, 1.509, 3.866], [-3.038, 7.636, 3.866], [-6.076, 7.636, 3.866], [0.0, 5.727, 4.196], [3.038, 5.727, 4.196], [-3.038, 5.727, 4.196], [-6.076, 5.727, 4.196], [-4.557, 4.734, 4.484], [-1.519, 4.734, 4.484], [-3.038, 10.861, 4.484], [1.519, 4.734, 4.484], [-0.0, 1.876, 5.067], [-4.556, 7.994, 5.053], [1.52, 8.0, 5.05], [-1.522, 7.999, 5.092], [-4.572, 4.33, 6.322], [-1.504, 4.331, 6.288], [-3.014, 10.398, 6.313], [1.494, 4.291, 6.278], [-4.57, 7.467, 6.77], [1.543, 7.49, 6.775], [-0.008, 1.421, 6.817], [-1.519, 7.54, 6.841], [3.058, 6.521, 7.178], [-6.099, 6.549, 7.218], [0.005, 6.577, 7.241], [-3.036, 6.564, 7.276], [3.023, 4.62, 7.347], [-3.007, 4.642, 7.392], [-0.011, 4.646, 7.426], [-1.528, 10.777, 7.475], [-2.98, 2.76, 8.029], [-4.58, 8.855, 8.057], [-0.02, 2.759, 8.149], [-1.51, 8.842, 8.292], [1.541, 4.803, 8.827], [-4.59, 4.798, 8.938], [-1.491, 4.787, 8.926], [-3.002, 10.828, 8.995], [0.186, 8.994, 9.293], [1.471, 2.942, 9.415], [-3.251, 8.961, 9.471], [-1.46, 2.945, 9.724], [-6.114, 7.129, 9.911], [3.033, 7.129, 9.901], [0.091, 7.171, 9.992], [-2.956, 7.162, 10.084], [-4.531, 6.17, 10.183], [-3.081, 12.232, 10.187], [1.595, 6.017, 10.193], [-1.425, 6.108, 10.194], [-3.106, 3.2, 10.682], [-4.683, 9.188, 10.705], [0.088, 3.199, 10.833], [-1.265, 5.994, 12.015], [-4.689, 6.289, 12.061], [-2.909, 12.164, 12.048], [1.534, 5.911, 12.046], [1.411, 1.975, 12.147], [-1.421, 8.857, 12.147], [0.601, 8.006, 12.241], [-2.816, 7.281, 12.947], [-1.416, 10.773, 13.035], [3.066, 5.951, 13.392], [-0.157, 4.859, 13.55], [-3.099, 3.959, 14.136], [-4.496, 9.643, 14.147], [-1.339, 2.059, 14.566], [0.468, 7.263, 15.261], [-2.145, 5.969, 15.516], [1.024, 2.866, 15.561], [-2.635, 10.304, 15.77], [-4.754, 5.089, 15.722], [2.601, 5.56, 16.708], [-3.97, 7.8, 16.879], [-6.799, 6.688, 16.818], [-0.189, 4.904, 16.942], [-1.009, 8.647, 16.861], [-2.717, 3.346, 17.096], [-3.105, 10.223, 18.499], [-1.11, 1.69, 18.671], [-2.156, 6.09, 18.554], [1.446, 2.964, 18.295], [0.697, 6.976, 18.459], [-4.892, 5.011, 18.305], [2.686, 5.475, 19.958], [-2.996, 3.738, 20.028], [-3.977, 7.911, 19.939], [-0.146, 4.45, 20.178], [-1.125, 8.675, 19.971], [-6.571, 6.574, 20.098], [0.597, 2.927, 22.924], [0.717, 7.087, 21.463], [-5.009, 4.924, 21.939], [-1.28, 1.768, 21.327], [-2.362, 6.065, 21.353], [-3.165, 10.144, 21.422]]}, "structure_relaxed_in_r2scan": {"lattice_angstrom": [[4.557, 6.128, 0.0], [-7.596, 6.128, 0.0], [2.783, -0.496, 39.758]], "species": ["Ga", "Ga", "Er", "Er", "Ga", "Er", "Ga", "Ga", "Ga", "Ga", "Ga", "Ga", "Ga", "Ga", "Ga", "Er", "Er", "Er", "Er", "Er", "O", "O", "O", "O", "O", "O", "O", "O", "Ga", "Ga", "Ga", "Ga", "O", "O", "O", "O", "Ga", "Ga", "Ga", "Ga", "O", "O", "O", "O", "O", "O", "O", "O", "Ga", "Ga", "Ga", "Ga", "O", "O", "O", "O", "Ga", "Ga", "Ga", "Ga", "O", "O", "O", "O", "O", "O", "O", "O", "Ga", "Ga", "Ga", "Ga", "O", "O", "O", "O", "Ga", "Ga", "Ga", "Ga", "O", "O", "O", "O", "O", "O", "O", "O", "Ga", "Ga", "Ga", "Ga", "O", "O", "O", "O", "Ga", "Ga", "Ga", "Ga", "O", "O", "O", "O", "O", "O", "O", "O", "Ga", "Ga", "Ga", "Ga", "O", "O", "O", "O", "Ga", "Ga", "Ga", "Ga", "O", "O", "O", "O", "O", "O", "O", "O", "Ga", "Ga", "Ga", "Ga", "O", "O", "O", "O", "Ga", "Ga", "Ga", "Ga", "O", "O", "O", "O", "O", "O", "O", "O", "Ga", "Ga", "Ga", "Ga", "O", "O", "O", "O", "Ga", "Ga", "Ga", "Ga", "O", "O", "O", "O", "O", "O", "O", "O", "Ga", "Ga", "Ga", "Ga", "O", "O", "O", "O", "Ga", "Ga", "Ga", "Ga", "O", "O", "O", "O", "O", "O", "O", "Er", "O", "Er", "Er", "Er", "Ga", "Er", "Ga", "Ga", "Ga", "Ga", "Ga", "Ga", "Ga", "Ga", "Er", "Er", "Ga", "Ga", "Ga", "Er", "Ga", "Ga", "Ga", "Ga", "Ga", "Ga", "Ga", "Ga", "Ga", "Er", "Er", "Er", "Ga", "Ga", "Ga", "Ga", "Ga", "Ga"], "cartesian_positions_angstrom": [[-3.887, 8.994, -16.991], [2.5, 6.618, -16.87], [-1.035, 9.895, -16.923], [-0.372, 5.689, -17.069], [-3.317, 5.659, -16.563], [-6.81, 7.91, -16.905], [-1.889, 7.307, -15.035], [-3.116, 11.308, -15.338], [1.768, 4.31, -15.553], [0.674, 8.221, -15.14], [-5.168, 5.952, -14.678], [-1.432, 1.13, -14.485], [-4.374, 8.407, -14.491], [0.228, 5.777, -14.074], [-0.718, 3.527, -14.969], [2.868, 4.778, -12.67], [-1.535, 9.678, -13.327], [-2.746, 5.022, -12.773], [0.367, 1.81, -12.254], [1.334, 7.707, -12.112], [2.973, 6.388, -10.887], [1.474, 3.536, -11.702], [-1.596, 3.276, -11.906], [-2.952, 10.104, -11.781], [0.183, 9.694, -11.92], [-2.965, 6.062, -10.853], [-6.181, 6.503, -10.826], [0.109, 6.413, -10.692], [-3.022, 9.45, -10.106], [1.575, 3.247, -9.91], [-1.521, 3.364, -10.071], [-0.036, 9.487, -10.083], [-0.023, 2.312, -9.872], [-1.521, 8.452, -9.88], [1.5, 8.486, -9.819], [-4.475, 8.405, -9.77], [-1.485, 6.545, -9.657], [-4.552, 6.509, -9.824], [-0.013, 0.386, -9.528], [1.512, 6.54, -9.419], [-1.46, 4.711, -8.84], [-3.075, 10.815, -8.836], [1.559, 4.67, -8.767], [-4.609, 4.759, -8.901], [3.028, 6.745, -8.121], [-2.98, 6.724, -8.163], [-6.144, 6.738, -8.103], [0.04, 6.742, -8.047], [-3.029, 4.928, -7.425], [3.049, 4.844, -7.373], [0.0, 4.89, -7.369], [-6.078, 4.906, -7.416], [0.008, 2.96, -7.12], [-3.036, 2.997, -7.135], [-1.52, 9.105, -7.134], [-4.558, 9.058, -7.084], [-3.024, 8.055, -6.851], [-1.524, 1.981, -6.817], [-6.081, 8.054, -6.8], [0.003, 8.12, -6.802], [-3.041, 11.346, -6.251], [-4.553, 5.223, -6.269], [1.532, 5.219, -6.241], [-1.521, 5.219, -6.249], [0.003, 7.644, -5.031], [-1.522, 1.511, -5.043], [-3.032, 7.632, -5.048], [-6.081, 7.618, -5.021], [-3.038, 10.878, -4.484], [-4.557, 4.751, -4.484], [1.519, 4.751, -4.484], [-1.519, 4.751, -4.484], [0.0, 3.757, -4.196], [-4.557, 9.885, -4.196], [-3.038, 3.757, -4.196], [-1.519, 9.885, -4.196], [0.0, 1.848, -3.866], [-4.557, 7.976, -3.866], [1.519, 7.976, -3.866], [-1.519, 7.976, -3.866], [-3.038, 12.213, -3.178], [-4.557, 6.085, -3.178], [1.519, 6.085, -3.178], [-1.519, 6.085, -3.178], [0.0, 8.141, -2.462], [-1.519, 2.013, -2.462], [-3.038, 8.141, -2.462], [-6.076, 8.141, -2.462], [0.0, 6.251, -1.775], [3.038, 6.251, -1.775], [-3.038, 6.251, -1.775], [-6.076, 6.251, -1.775], [0.0, 4.341, -1.445], [3.038, 4.341, -1.445], [-3.038, 4.341, -1.445], [-1.519, 10.469, -1.445], [0.0, 9.476, -1.156], [-1.519, 3.348, -1.156], [-3.038, 9.476, -1.156], [1.519, 3.348, -1.156], [0.0, 0.476, -0.616], [-4.557, 6.604, -0.616], [1.519, 6.604, -0.616], [-1.519, 6.604, -0.616], [0.0, 9.008, 0.616], [-1.519, 2.88, 0.616], [-3.038, 9.008, 0.616], [1.519, 2.88, 0.616], [0.0, 0.008, 1.156], [-4.557, 6.136, 1.156], [1.519, 6.136, 1.156], [-1.519, 6.136, 1.156], [0.0, 5.143, 1.445], [3.038, 5.143, 1.445], [-3.038, 5.143, 1.445], [-6.076, 5.143, 1.445], [0.0, 3.233, 1.775], [-4.557, 9.361, 1.775], [-3.038, 3.233, 1.775], [-1.519, 9.361, 1.775], [0.0, 1.343, 2.462], [-4.557, 7.471, 2.462], [1.519, 7.471, 2.462], [-1.519, 7.471, 2.462], [0.0, 9.527, 3.178], [-1.519, 3.399, 3.178], [-3.038, 9.527, 3.178], [1.519, 3.399, 3.178], [0.0, 7.636, 3.866], [-1.519, 1.509, 3.866], [-3.038, 7.636, 3.866], [-6.076, 7.636, 3.866], [0.0, 5.727, 4.196], [3.038, 5.727, 4.196], [-3.038, 5.727, 4.196], [-6.076, 5.727, 4.196], [-4.557, 4.734, 4.484], [-1.519, 4.734, 4.484], [-3.038, 10.861, 4.484], [1.519, 4.734, 4.484], [-0.003, 1.861, 5.038], [-4.556, 7.963, 5.02], [1.516, 7.989, 5.02], [-1.517, 7.975, 5.033], [-4.549, 4.346, 6.273], [-1.515, 4.316, 6.262], [-3.025, 10.343, 6.24], [1.492, 4.312, 6.253], [-4.579, 7.515, 6.8], [1.53, 7.505, 6.788], [-0.015, 1.398, 6.825], [-1.514, 7.578, 6.827], [3.035, 6.508, 7.086], [-6.101, 6.512, 7.112], [-0.006, 6.559, 7.171], [-3.026, 6.587, 7.201], [3.056, 4.566, 7.397], [-3.02, 4.659, 7.4], [-0.012, 4.631, 7.415], [-1.556, 10.737, 7.447], [-2.982, 2.765, 8.033], [-4.717, 8.868, 8.012], [-0.046, 2.743, 8.136], [-1.356, 8.907, 8.106], [1.463, 4.806, 8.823], [-4.534, 4.853, 8.876], [-1.503, 4.792, 8.874], [-3.124, 10.93, 8.79], [0.14, 9.03, 9.295], [1.518, 2.913, 9.375], [-2.97, 9.293, 10.312], [-1.471, 2.945, 9.727], [-6.136, 7.109, 9.879], [2.998, 7.126, 9.906], [0.046, 7.21, 10.031], [-2.967, 7.209, 10.185], [-4.52, 6.217, 10.123], [-3.1, 12.208, 10.112], [1.532, 6.048, 10.14], [-1.47, 6.142, 10.121], [-3.131, 3.188, 10.677], [-4.818, 9.176, 10.785], [0.06, 3.135, 10.857], [-1.369, 5.702, 11.883], [-4.745, 6.173, 11.996], [-2.956, 12.137, 11.995], [1.474, 5.847, 11.986], [1.398, 1.855, 12.1], [-1.215, 8.495, 12.629], [0.79, 7.993, 12.308], [-2.783, 6.996, 12.9], [-1.475, 10.586, 12.785], [3.062, 5.818, 13.299], [-0.11, 4.711, 13.262], [-2.997, 4.06, 14.063], [-4.485, 9.498, 14.061], [-1.388, 1.958, 14.432], [0.537, 6.948, 15.265], [-2.02, 5.896, 15.51], [0.988, 2.7, 15.359], [-2.629, 10.182, 15.577], [-4.787, 4.961, 15.542], [2.633, 5.363, 16.688], [-4.007, 7.662, 16.693], [-6.788, 6.533, 16.645], [-0.175, 4.628, 16.86], [-1.042, 8.456, 16.7], [-2.793, 3.164, 16.895], [-3.056, 10.032, 18.307], [-1.04, 1.644, 18.424], [-2.175, 5.895, 18.362], [1.644, 2.796, 18.336], [0.715, 6.821, 18.302], [-4.818, 4.898, 18.203], [2.664, 5.28, 19.745], [-2.962, 3.41, 19.832], [-4.016, 7.573, 19.789], [-0.153, 4.306, 19.952], [-1.176, 8.464, 19.784], [-6.649, 6.365, 19.891], [0.495, 2.712, 22.552], [0.672, 6.933, 21.262], [-4.85, 4.834, 21.48], [-1.298, 1.587, 21.096], [-2.237, 5.87, 21.196], [-3.134, 9.909, 21.298]]}}, {"contact_face": "(110)", "contact_strains_percent": [2.2, -2.8], "area_angstrom2": 74.5, "formula": "Er17Ga102O102", "electron_barrier_eV": -0.11, "hole_barrier_eV": 4.29, "interface_energy_J_per_m2": -0.42, "k_mesh": [4, 2, 1], "largest_force_eV_per_angstrom": 0.076, "relaxation_settled": true, "thickest_mixed_layer_angstrom": 0.0, "contact_atoms": 55, "contact_atoms_over_3.6_angstrom_from_the_semiconductors": 34, "structure_from_the_learned_potential": {"lattice_angstrom": [[-6.077, 0.0, 0.0], [0.0, -12.256, 0.0], [1.515, 3.622, 38.044]], "species": ["Ga", "Ga", "Ga", "Er", "Er", "Er", "Ga", "Ga", "Ga", "Ga", "Ga", "Ga", "Ga", "Ga", "Er", "Er", "Er", "Er", "O", "O", "O", "O", "O", "O", "O", "Ga", "O", "O", "Ga", "Ga", "Ga", "O", "Ga", "Ga", "O", "Ga", "Ga", "O", "O", "O", "O", "O", "O", "O", "O", "Ga", "Ga", "Ga", "Ga", "O", "O", "O", "O", "Ga", "Ga", "Ga", "Ga", "O", "O", "O", "O", "O", "O", "O", "O", "Ga", "Ga", "Ga", "Ga", "O", "O", "O", "O", "Ga", "Ga", "Ga", "Ga", "O", "O", "O", "O", "O", "O", "O", "O", "Ga", "Ga", "Ga", "Ga", "O", "O", "O", "O", "Ga", "Ga", "Ga", "Ga", "O", "O", "O", "O", "O", "O", "O", "O", "Ga", "Ga", "Ga", "Ga", "O", "O", "O", "O", "Ga", "Ga", "Ga", "Ga", "O", "O", "O", "O", "O", "O", "O", "O", "Ga", "Ga", "Ga", "Ga", "O", "O", "O", "O", "Ga", "Ga", "Ga", "Ga", "O", "O", "O", "O", "O", "O", "O", "O", "Ga", "Ga", "Ga", "Ga", "O", "O", "O", "O", "Ga", "Ga", "Ga", "Ga", "O", "O", "O", "O", "O", "O", "O", "O", "Ga", "Ga", "Ga", "Ga", "O", "O", "Ga", "Ga", "Ga", "O", "O", "O", "Ga", "O", "O", "O", "O", "O", "O", "Ga", "Er", "Er", "Er", "Ga", "Er", "Ga", "Ga", "Ga", "Ga", "Ga", "Ga", "Ga", "Er", "Er", "Ga", "Er", "Ga", "Ga", "Ga", "Ga", "Ga", "Ga", "Ga", "Ga", "Ga", "Ga", "Ga", "Er", "Er", "Er", "Ga", "Ga", "Ga", "Ga", "Ga", "Ga"], "cartesian_positions_angstrom": [[-3.041, -0.084, -15.817], [-3.042, -4.212, -15.837], [-3.042, -8.281, -15.708], [-6.079, -8.253, -15.778], [-6.08, -4.116, -15.825], [-6.078, -0.083, -15.633], [-1.823, -2.167, -14.624], [-4.259, -2.169, -14.618], [-1.736, -6.14, -14.58], [-4.347, -6.139, -14.579], [-1.799, -10.339, -14.523], [-4.281, -10.34, -14.522], [-6.081, -1.982, -12.938], [-6.077, -5.569, -12.709], [-3.037, -7.791, -12.533], [-3.039, -4.219, -12.462], [-3.04, -0.272, -12.435], [-6.076, -10.52, -12.106], [-1.421, -8.858, -11.726], [-4.654, -8.86, -11.728], [-3.041, -2.214, -11.632], [-3.04, -6.076, -10.951], [-6.078, -6.084, -10.835], [-1.539, -11.915, -10.836], [-4.539, -11.916, -10.838], [-6.076, -2.742, -10.544], [-4.54, -3.857, -10.159], [-1.537, -3.855, -10.158], [-1.512, -8.98, -9.913], [-4.562, -8.98, -9.915], [-3.039, -2.8, -9.887], [-6.076, -10.019, -9.743], [-4.573, -5.728, -9.644], [-1.507, -5.726, -9.644], [-3.037, -9.899, -9.58], [-6.078, -11.947, -9.467], [-3.04, -11.768, -9.459], [-6.074, -1.532, -9.012], [-1.522, -7.534, -8.817], [-4.556, -7.535, -8.817], [-3.039, -1.375, -8.794], [-3.037, -5.493, -8.243], [-6.077, -5.499, -8.206], [-1.497, -11.678, -8.095], [-4.579, -11.678, -8.095], [-3.038, -7.359, -7.392], [-6.076, -7.331, -7.381], [-1.528, -1.298, -7.386], [-4.55, -1.298, -7.387], [-4.534, -3.216, -7.266], [-1.543, -3.216, -7.266], [0.0, -9.28, -7.143], [-3.038, -9.281, -7.048], [-0.0, -4.169, -6.866], [-3.039, -4.224, -6.831], [-1.513, -10.296, -6.784], [-4.564, -10.296, -6.785], [-4.552, -6.986, -6.264], [-3.039, -0.937, -6.263], [-1.524, -6.985, -6.263], [-0.001, -0.994, -6.301], [-4.565, -10.794, -5.042], [-3.039, -4.634, -5.065], [-1.512, -10.795, -5.042], [-0.001, -4.598, -5.089], [-4.557, -7.505, -4.484], [-3.038, -1.377, -4.484], [-1.519, -7.505, -4.484], [0.0, -1.377, -4.484], [-4.557, -2.371, -4.196], [-3.038, -8.498, -4.196], [-1.519, -2.371, -4.196], [0.0, -8.498, -4.196], [-4.557, -4.28, -3.866], [-3.038, -10.408, -3.866], [-1.519, -4.28, -3.866], [0.0, -10.408, -3.866], [-4.557, -6.171, -3.178], [-3.038, -0.043, -3.178], [-1.519, -6.171, -3.178], [0.0, -0.043, -3.178], [-4.557, -10.242, -2.462], [-3.038, -4.115, -2.462], [-1.519, -10.242, -2.462], [0.0, -4.115, -2.462], [-4.557, -12.133, -1.775], [-3.038, -6.005, -1.775], [-1.519, -12.133, -1.775], [0.0, -6.005, -1.775], [-4.557, -1.787, -1.445], [-3.038, -7.915, -1.445], [-1.519, -1.787, -1.445], [0.0, -7.915, -1.445], [-4.557, -8.908, -1.156], [-3.038, -2.78, -1.156], [-1.519, -8.908, -1.156], [0.0, -2.78, -1.156], [-4.557, -5.652, -0.616], [-3.038, -11.78, -0.616], [-1.519, -5.652, -0.616], [0.0, -11.78, -0.616], [-4.557, -9.376, 0.616], [-3.038, -3.248, 0.616], [-1.519, -9.376, 0.616], [0.0, -3.248, 0.616], [-4.557, -6.119, 1.156], [-3.038, -12.247, 1.156], [-1.519, -6.119, 1.156], [0.0, -12.247, 1.156], [-4.557, -0.985, 1.445], [-3.038, -7.113, 1.445], [-1.519, -0.985, 1.445], [0.0, -7.113, 1.445], [-4.557, -2.894, 1.775], [-3.038, -9.022, 1.775], [-1.519, -2.894, 1.775], [0.0, -9.022, 1.775], [-4.557, -4.785, 2.462], [-3.038, -10.913, 2.462], [-1.519, -4.785, 2.462], [0.0, -10.913, 2.462], [-4.557, -8.857, 3.178], [-3.038, -2.729, 3.178], [-1.519, -8.857, 3.178], [0.0, -2.729, 3.178], [-4.557, -10.747, 3.866], [-3.038, -4.619, 3.866], [-1.519, -10.747, 3.866], [0.0, -4.619, 3.866], [-4.557, -0.401, 4.196], [-3.038, -6.529, 4.196], [-1.519, -0.401, 4.196], [0.0, -6.529, 4.196], [-4.557, -7.522, 4.484], [-3.038, -1.394, 4.484], [-1.519, -7.522, 4.484], [0.0, -1.394, 4.484], [-4.557, -4.304, 5.075], [-3.045, -10.361, 5.055], [-1.519, -4.269, 5.057], [0.007, -10.361, 5.055], [-4.557, -7.942, 6.324], [-3.031, -1.879, 6.249], [-1.52, -7.98, 6.289], [-0.007, -1.88, 6.248], [-1.518, -4.715, 6.808], [-3.047, -10.823, 6.807], [-6.064, -10.823, 6.807], [-4.556, -4.753, 6.841], [-1.518, -11.797, 7.144], [-4.556, -11.833, 7.18], [-0.019, -5.711, 7.249], [-3.018, -5.709, 7.254], [-1.519, -1.485, 7.353], [-4.558, -1.537, 7.356], [-0.009, -7.62, 7.431], [-3.031, -7.619, 7.434], [-4.555, -3.387, 8.112], [-1.52, -3.406, 8.162], [-3.05, -9.498, 8.191], [-6.063, -9.496, 8.191], [-2.993, -1.317, 8.732], [-0.044, -1.318, 8.733], [-1.518, -7.522, 8.868], [-4.554, -7.383, 9.053], [-3.022, -3.162, 9.527], [-4.556, -9.217, 9.547], [-0.019, -3.164, 9.529], [-1.518, -9.397, 9.569], [-1.518, -11.279, 9.894], [-4.557, -11.177, 9.902], [-3.044, -0.002, 9.963], [-6.069, -0.004, 9.965], [-1.516, -6.06, 9.935], [-6.058, -5.02, 10.095], [-3.049, -5.016, 10.115], [-4.559, -2.539, 10.498], [-4.557, -6.118, 10.565], [-1.521, -2.855, 10.826], [-3.029, -9.216, 10.954], [-0.006, -9.215, 10.956], [-1.516, -6.522, 11.717], [-5.863, -0.317, 11.799], [-3.25, -0.316, 11.798], [-4.555, -1.779, 12.185], [-4.558, -10.597, 12.218], [-1.547, -4.426, 12.42], [-1.521, -8.456, 12.559], [-4.566, -6.537, 13.082], [-1.52, -0.569, 13.119], [-4.568, -3.836, 13.459], [-2.816, -10.63, 14.682], [-0.221, -10.637, 14.688], [-2.8, -2.669, 14.852], [-2.74, -6.587, 14.809], [-0.3, -6.587, 14.824], [-0.249, -2.679, 14.856], [-4.558, -8.628, 16.007], [-4.559, -0.515, 16.048], [-1.518, -8.729, 15.977], [-4.559, -4.639, 16.284], [-1.52, -4.623, 16.18], [-1.52, -0.388, 16.141], [-2.925, -6.69, 17.575], [-3.085, -10.697, 17.571], [-3.049, -2.546, 17.688], [-0.068, -6.69, 17.621], [0.052, -10.696, 17.579], [0.012, -2.545, 17.694], [-4.564, -8.667, 19.202], [-4.563, -0.495, 19.155], [-4.564, -4.696, 19.254], [-1.528, -8.723, 19.132], [-1.524, -0.476, 19.157], [-1.527, -4.627, 19.246], [-6.079, -6.716, 20.749], [-6.047, -10.685, 20.686], [-6.019, -2.555, 20.648], [-3.047, -6.716, 20.748], [-3.06, -10.689, 20.7], [-3.102, -2.553, 20.648]]}, "structure_relaxed_in_r2scan": {"lattice_angstrom": [[-6.077, 0.0, 0.0], [0.0, -12.256, 0.0], [1.52, 3.66, 37.816]], "species": ["Ga", "Ga", "Ga", "Er", "Er", "Er", "Ga", "Ga", "Ga", "Ga", "Ga", "Ga", "Ga", "Ga", "Er", "Er", "Er", "Er", "O", "O", "O", "O", "O", "O", "O", "Ga", "O", "O", "Ga", "Ga", "Ga", "O", "Ga", "Ga", "O", "Ga", "Ga", "O", "O", "O", "O", "O", "O", "O", "O", "Ga", "Ga", "Ga", "Ga", "O", "O", "O", "O", "Ga", "Ga", "Ga", "Ga", "O", "O", "O", "O", "O", "O", "O", "O", "Ga", "Ga", "Ga", "Ga", "O", "O", "O", "O", "Ga", "Ga", "Ga", "Ga", "O", "O", "O", "O", "O", "O", "O", "O", "Ga", "Ga", "Ga", "Ga", "O", "O", "O", "O", "Ga", "Ga", "Ga", "Ga", "O", "O", "O", "O", "O", "O", "O", "O", "Ga", "Ga", "Ga", "Ga", "O", "O", "O", "O", "Ga", "Ga", "Ga", "Ga", "O", "O", "O", "O", "O", "O", "O", "O", "Ga", "Ga", "Ga", "Ga", "O", "O", "O", "O", "Ga", "Ga", "Ga", "Ga", "O", "O", "O", "O", "O", "O", "O", "O", "Ga", "Ga", "Ga", "Ga", "O", "O", "O", "O", "Ga", "Ga", "Ga", "Ga", "O", "O", "O", "O", "O", "O", "O", "O", "Ga", "Ga", "Ga", "Ga", "O", "O", "Ga", "Ga", "Ga", "O", "O", "O", "Ga", "O", "O", "O", "O", "O", "O", "Ga", "Er", "Er", "Er", "Ga", "Er", "Ga", "Ga", "Ga", "Ga", "Ga", "Ga", "Ga", "Er", "Er", "Ga", "Er", "Ga", "Ga", "Ga", "Ga", "Ga", "Ga", "Ga", "Ga", "Ga", "Ga", "Ga", "Er", "Er", "Er", "Ga", "Ga", "Ga", "Ga", "Ga", "Ga"], "cartesian_positions_angstrom": [[-3.039, -0.069, -15.797], [-3.039, -4.205, -15.834], [-3.039, -8.334, -15.708], [-6.077, -8.247, -15.722], [-6.077, -4.09, -15.855], [-6.077, -0.111, -15.72], [-1.799, -2.177, -14.576], [-4.279, -2.176, -14.577], [-1.71, -6.119, -14.528], [-4.368, -6.12, -14.528], [-1.768, -10.358, -14.453], [-4.31, -10.357, -14.453], [-6.077, -1.79, -12.918], [-6.077, -5.448, -12.673], [-3.039, -7.852, -12.585], [-3.039, -4.211, -12.455], [-3.039, -0.289, -12.468], [-6.077, -10.449, -12.116], [-1.423, -8.811, -11.69], [-4.654, -8.812, -11.69], [-3.039, -2.214, -11.603], [-3.039, -6.094, -10.918], [-6.077, -6.111, -10.778], [-1.556, -11.901, -10.818], [-4.521, -11.901, -10.818], [-6.077, -2.762, -10.592], [-4.54, -3.859, -10.098], [-1.538, -3.859, -10.098], [-1.514, -8.974, -9.903], [-4.563, -8.974, -9.903], [-3.039, -2.796, -9.888], [-6.077, -10.015, -9.732], [-4.568, -5.739, -9.664], [-1.509, -5.739, -9.663], [-3.039, -9.885, -9.531], [-6.077, -11.952, -9.516], [-3.039, -11.762, -9.488], [-6.077, -1.512, -8.941], [-1.522, -7.543, -8.772], [-4.555, -7.543, -8.772], [-3.039, -1.378, -8.768], [-3.039, -5.502, -8.198], [-6.077, -5.503, -8.159], [-1.502, -11.666, -8.077], [-4.575, -11.666, -8.077], [-3.038, -7.349, -7.397], [-6.077, -7.319, -7.387], [-1.516, -1.28, -7.408], [-4.561, -1.28, -7.408], [-4.538, -3.199, -7.184], [-1.539, -3.199, -7.184], [-0.0, -9.272, -7.083], [-3.038, -9.269, -6.983], [-0.0, -4.169, -6.864], [-3.038, -4.218, -6.829], [-1.516, -10.296, -6.793], [-4.561, -10.296, -6.793], [-4.554, -6.982, -6.238], [-3.038, -0.932, -6.248], [-1.523, -6.982, -6.238], [-0.0, -0.967, -6.271], [-4.564, -10.774, -5.021], [-3.038, -4.621, -5.038], [-1.513, -10.774, -5.021], [-0.0, -4.592, -5.057], [-4.557, -7.505, -4.484], [-3.038, -1.377, -4.484], [-1.519, -7.505, -4.484], [0.0, -1.377, -4.484], [-4.557, -2.371, -4.196], [-3.038, -8.498, -4.196], [-1.519, -2.371, -4.196], [0.0, -8.498, -4.196], [-4.557, -4.28, -3.866], [-3.038, -10.408, -3.866], [-1.519, -4.28, -3.866], [0.0, -10.408, -3.866], [-4.557, -6.171, -3.178], [-3.038, -0.043, -3.178], [-1.519, -6.171, -3.178], [0.0, -0.043, -3.178], [-4.557, -10.242, -2.462], [-3.038, -4.115, -2.462], [-1.519, -10.242, -2.462], [0.0, -4.115, -2.462], [-4.557, -12.133, -1.775], [-3.038, -6.005, -1.775], [-1.519, -12.133, -1.775], [0.0, -6.005, -1.775], [-4.557, -1.787, -1.445], [-3.038, -7.915, -1.445], [-1.519, -1.787, -1.445], [0.0, -7.915, -1.445], [-4.557, -8.908, -1.156], [-3.038, -2.78, -1.156], [-1.519, -8.908, -1.156], [0.0, -2.78, -1.156], [-4.557, -5.652, -0.616], [-3.038, -11.78, -0.616], [-1.519, -5.652, -0.616], [0.0, -11.78, -0.616], [-4.557, -9.376, 0.616], [-3.038, -3.248, 0.616], [-1.519, -9.376, 0.616], [0.0, -3.248, 0.616], [-4.557, -6.119, 1.156], [-3.038, -12.247, 1.156], [-1.519, -6.119, 1.156], [0.0, -12.247, 1.156], [-4.557, -0.985, 1.445], [-3.038, -7.113, 1.445], [-1.519, -0.985, 1.445], [0.0, -7.113, 1.445], [-4.557, -2.894, 1.775], [-3.038, -9.022, 1.775], [-1.519, -2.894, 1.775], [0.0, -9.022, 1.775], [-4.557, -4.785, 2.462], [-3.038, -10.913, 2.462], [-1.519, -4.785, 2.462], [0.0, -10.913, 2.462], [-4.557, -8.857, 3.178], [-3.038, -2.729, 3.178], [-1.519, -8.857, 3.178], [0.0, -2.729, 3.178], [-4.557, -10.747, 3.866], [-3.038, -4.619, 3.866], [-1.519, -10.747, 3.866], [0.0, -4.619, 3.866], [-4.557, -0.401, 4.196], [-3.038, -6.529, 4.196], [-1.519, -0.401, 4.196], [0.0, -6.529, 4.196], [-4.557, -7.522, 4.484], [-3.038, -1.394, 4.484], [-1.519, -7.522, 4.484], [0.0, -1.394, 4.484], [-4.557, -4.307, 5.054], [-3.043, -10.384, 5.028], [-1.519, -4.28, 5.032], [0.005, -10.383, 5.028], [-4.557, -7.959, 6.279], [-3.037, -1.893, 6.234], [-1.519, -7.976, 6.265], [-0.001, -1.894, 6.234], [-1.519, -4.704, 6.815], [-3.042, -10.838, 6.809], [-6.072, -10.838, 6.809], [-4.557, -4.74, 6.856], [-1.519, -11.844, 7.046], [-4.557, -11.853, 7.111], [-0.016, -5.715, 7.174], [-3.022, -5.715, 7.177], [-1.519, -1.524, 7.381], [-4.557, -1.55, 7.38], [0.005, -7.63, 7.437], [-3.043, -7.63, 7.438], [-4.556, -3.385, 8.129], [-1.519, -3.395, 8.143], [-3.045, -9.506, 8.14], [-6.069, -9.505, 8.14], [-3.012, -1.323, 8.736], [-0.026, -1.324, 8.737], [-1.518, -7.518, 8.822], [-4.557, -7.411, 8.941], [-3.043, -3.16, 9.596], [-4.557, -9.215, 9.559], [0.004, -3.161, 9.6], [-1.519, -9.401, 9.569], [-1.519, -11.29, 9.741], [-4.558, -11.162, 9.846], [-3.049, 0.014, 9.968], [-6.066, 0.013, 9.968], [-1.516, -6.076, 9.928], [-6.051, -5.042, 10.046], [-3.056, -5.038, 10.061], [-4.557, -2.549, 10.608], [-4.557, -6.145, 10.587], [-1.52, -2.896, 10.802], [-3.006, -9.229, 10.9], [-0.032, -9.229, 10.9], [-1.516, -6.55, 11.683], [-5.893, -0.236, 11.771], [-3.223, -0.234, 11.77], [-4.557, -1.827, 12.421], [-4.558, -10.632, 12.195], [-1.543, -4.47, 12.392], [-1.52, -8.473, 12.565], [-4.555, -6.992, 13.003], [-1.52, -0.511, 13.066], [-4.574, -4.301, 13.304], [-2.839, -10.586, 14.581], [-0.202, -10.586, 14.581], [-2.927, -2.644, 14.561], [-2.773, -6.502, 14.724], [-0.263, -6.498, 14.718], [-0.127, -2.644, 14.566], [-4.558, -8.613, 15.915], [-4.561, -0.506, 15.897], [-1.52, -8.701, 15.92], [-4.558, -4.596, 16.197], [-1.521, -4.512, 16.029], [-1.522, -0.296, 16.013], [-3.026, -6.681, 17.549], [-3.103, -10.672, 17.473], [-3.109, -2.521, 17.578], [-0.022, -6.68, 17.54], [0.06, -10.672, 17.471], [0.068, -2.522, 17.578], [-4.558, -8.617, 19.027], [-4.559, -0.457, 18.962], [-4.559, -4.631, 19.132], [-1.519, -8.687, 18.983], [-1.52, -0.486, 18.952], [-1.52, -4.593, 19.062], [-6.086, -6.658, 20.568], [-6.055, -10.684, 20.43], [-6.007, -2.527, 20.465], [-3.03, -6.659, 20.568], [-3.065, -10.683, 20.426], [-3.111, -2.528, 20.464]]}}], "notes_on_the_results": {"notes": ["in cells 1 and 3 one or more of the contact's atoms have at least four O neighbours, as in their oxide, which the mixed layer's thickness can miss; the barrier is that of this reacted interface", "at electron barriers under 0.31 eV the Fermi level is inside r²SCAN's own conduction band, whose electrons may hold the barrier up", "a negative interface energy may mean that the two crystals gain by reacting, or may come from where a free chemical potential was put in its range. The barrier is that of the arrangements found, and another search could give a different one", "the search could add or remove atoms at the chemical potentials given, as if from a reservoir, and the interface energy includes what that gained; had the two crystals been their only source, with pure elements left over, the same cells would give 0.18 J/m², or less if those elements reacted in turn", "the valence edge is the highest level on the k-mesh, without spin–orbit coupling, so the gap and the hole barrier may be a little over this method's converged values", "the bulk lattices, and any relaxation that isn't's, with its printed forces, are from older builds, which hold a lanthanide's 4f shell in the core by other PAW files: pslibrary's, with an added f projector"]}, "run_times": ["structure search with the learned potential PET-MAD, 4 runs (221 to 226 atoms): 824 to 1,377 s each on 16 vCPUs (AMD EPYC, Intel Xeon).", "r²SCAN relaxation, 4 runs (221 to 226 atoms): 360 to 1,072 s each on 16 vCPUs (AMD EPYC).", "r²SCAN single point of a contact's cell, 4 runs (221 to 226 atoms): 133 to 205 s each on 32 vCPUs (AMD EPYC, Intel Xeon).", "r²SCAN single point of the bulk semiconductor in the DFT code (10 atoms): 6 s on 16 vCPUs (AMD EPYC).", "r²SCAN single points of the bulk references in the DFT code, 5 runs (2 to 10 atoms): 3 to 8 s each on 8 vCPUs (AMD EPYC, Intel Xeon)."]}